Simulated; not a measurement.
{"formula": "La2RuAg", "space_group": "P4/mmm", "property": "electric field gradients and quadrupole couplings", "method": {"name": "r²SCAN", "program": "dft", "known_error": "In our tests on 74 crystals, 83 quadrupole couplings of various elements lay typically 10% from the measured ones, and within 25% four times in five, though small ones can be far off."}, "notes": ["The gradients are for atoms at rest. Vzz is the tensor's principal value of largest size. A coupling is the size of eQVzz/h, for the isotope's tabulated quadrupole moment Q (Stone, IAEA, INDC(NDS)-0833, 2021)."], "caution": "Some of these results are doubtful; see the notes after them.", "structure": {"cell": {"a": 3.536, "c": 7.987}, "sites": [["La", "2g", 0, 0, 0.2211], ["Ru", "1c", 0.5, 0.5, 0], ["Ag", "1d", 0.5, 0.5, 0.5]], "relaxed_in": "r²SCAN", "starting_structure": "a guess, made by putting other elements into a known structure and scaling its cell"}, "values": {"sites": {"La": {"Vzz_1e21_V_per_m2": -6.65, "asymmetry": 0.0, "Vzz_axis": "along c", "isotope": "139La", "quadrupole_coupling_size_MHz": 33.1, "highest_NQR_line_MHz": 7.1}, "Ru": {"Vzz_1e21_V_per_m2": 0.8, "asymmetry": 0.0, "isotope": "101Ru", "quadrupole_coupling_size_MHz": 8.94, "highest_NQR_line_MHz": 2.68}, "Ag": {"Vzz_1e21_V_per_m2": 1.85, "asymmetry": 0.0}}}, "ground_state": {"method": "r²SCAN", "program": "dft", "energy_above_hull_meV_per_atom": 39, "magnetic_order": "none"}, "notes_on_the_results": {"notes": ["At Ru and Ag, a coarser mesh of k-points may change the gradient by up to a quarter, or by 0.04 × 10²¹ V/m² where it is small."]}, "run_times": {"this_property": ["r²SCAN single point with electric field gradients (4 atoms, 9,680 k-points): 25 s on 16 vCPUs (Intel Xeon).", "r²SCAN single point with electric field gradients (4 atoms, 4,046 k-points): 26 s on 4 vCPUs (Intel Xeon).", "Together these used 8.4 vCPU-minutes."]}}